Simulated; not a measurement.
{"formula": "Sr4Zr3O10", "space_group": "Pbca", "property": "spin–orbit splittings at the band edges", "method": {"name": "r²SCAN with spin–orbit coupling", "program": "dft", "known_error": "In our tests on 11 semiconductors with no atom heavier than tellurium, r²SCAN's split-off energies were typically 5% under the measured ones (in Carrier and Wei, arXiv:cond-mat/0403409), while its gaps are usually too narrow, and its spin splittings have had only one test against measurement (Sakano et al., arXiv:1205.3005)."}, "notes": ["The bands, and so the gap, were made self-consistent with spin–orbit coupling, with no atom moved.", "The crystal has an inversion, which with time reversal keeps every level twofold, so no band's spins are split.", "Coordinates of k are in the reciprocal axes of the conventional cell.", "The remaining notes are on the crystal's structure and ground state.", "The gap in r²SCAN is typically 20 to 30% too narrow, by our tests."], "caution": "The crystal's structure or ground state is in some doubt; see the notes after the results.", "values": {"r²SCAN_gap_without_the_coupling_eV": 4.28, "r²SCAN_gap_with_the_coupling_eV": 4.27, "valence_top_at": "near k = (0.42, 0.33, 0)", "conduction_bottom_at": "Γ", "valence_spin_splitting_meV": 0, "valence_spin_splitting_coefficient_α_eV_Å": 0, "conduction_spin_splitting_meV": 0, "conduction_spin_splitting_coefficient_α_eV_Å": 0}, "structure": {"cell": {"a": 5.817, "b": 5.832, "c": 29.125}, "sites": [["Sr", "8c", 0.0047, 0.0291, 0.4299], ["Sr", "8c", 0.0099, 0.5289, 0.794], ["Zr", "4a", 0, 0, 0], ["Zr", "8c", 0.0014, -0.0013, 0.1417], ["O", "8c", 0.0629, 0.5197, 0.288], ["O", "8c", 0.0717, 0.5177, 0.5704], ["O", "8c", 0.2133, 0.7132, 0.9894], ["O", "8c", 0.2137, 0.7138, 0.1506], ["O", "8c", 0.2149, 0.7146, 0.8689]], "relaxed_in": "r²SCAN", "starting_structure": "a calculated one from the Materials Project"}, "ground_state": {"method": "r²SCAN", "program": "dft", "energy_above_hull_meV_per_atom": 5, "magnetic_order": "none"}, "notes_on_the_results": {"notes": ["Without the coupling, neither edge is a threefold level that lies clear of the other bands, so no split-off energy is given.", "The remaining notes are on the crystal's structure and ground state.", "Learned potentials relaxed some other structures of this formula and put them higher, and DFT didn't calculate them, so one may still be lower."]}, "run_times": {"this_property": ["r²SCAN+SOC single point with band energies (68 atoms, 18 k-points, with a search for the band edges over many further k-points): 2.9 min on 16 vCPUs (AMD EPYC)."]}}